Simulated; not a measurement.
{"formula": "Sc8IrAl2", "space_group": "Immm", "property": "magnetic ground state among collinear orders", "method": {"name": "r²SCAN", "program": "dft", "known_error": "On metals with no moment on V to Ni or in an f shell in our tests, it told rightly whether a magnet has a net moment or is an antiferromagnet in 4 of 7, gave moments to 7 of 18 that have no magnetic order, and made weak magnets' moments several times too large. Its competing phases and elements may have used any of our builds. Put on one zero, their energies agreed within 0.13 meV per atom in nine of ten, but about one magnetic run in fifty ended in another state."}, "notes": ["The moments are spins alone, and a site's is that within a sphere whose radius is about 0.4 of its atom's shortest bond.", "A label such as Sc1 counts that element's sites, in the structure's order.", "The values with spin–orbit coupling rest on a further run, with no atom moved and the spins started along c. All the others leave it out.", "The polarisation is averaged over about 0.1 eV.", "r²SCAN can give a metal moments that are too large, or that the real one lacks, and can choose the wrong order."], "caution": "Some of these results are doubtful; see the notes after them.", "structure": {"cell": {"a": 4.943, "b": 6.508, "c": 14.715}, "sites": [["Sc", "4g", 0, 0.2493, 0], ["Sc", "4i", 0, 0, 0.1879], ["Sc", "8l", 0, 0.2367, 0.3676], ["Ir", "2b", 0, 0.5, 0.5], ["Al", "4j", 0.5, 0, 0.3142]], "relaxed_in": "r²SCAN", "starting_structure": "a calculated one from the Alexandria database"}, "values": {"magnetic_order": "ferromagnetic", "kind_of_order_is_decided_in_this_method": true, "net_moment_μB_per_formula_unit": 3.44, "magnetisation_T": 0.17, "site_moments_μB": {"Sc1": 0.25, "Sc2": 0.42, "Sc3": 0.2, "Ir": -0.05, "Al": -0.05}, "spin_polarisation_at_fermi_level_percent": 32, "with_spin_orbit": {"sizes_of_spin_moments_μB": {"Sc": {"from": 0.2, "to": 0.43}}, "net_spin_moment_μB_per_formula_unit": 3.5}, "without_it_on_the_same_k_points": {"sizes_of_spin_moments_μB": {"Sc": {"from": 0.2, "to": 0.43}}, "net_spin_moment_μB_per_formula_unit": 3.52}, "list_of_orders": [{"order": "parallel spins", "energy_meV_per_magnetic_atom": 0}, {"order": "spins opposed in half of the Sc2–Sc2 pairs at 4.48 Å (0.3 μB on only 1/4 of the Sc)", "energy_meV_per_magnetic_atom": 15.3}, {"order": "spins opposed in half of the Sc2–Sc3 pairs at 3.12 Å, half of the Sc3–Sc3 pairs at 4.26 Å and half of the Sc2–Sc2 pairs at 4.48 Å (0.2 μB on only 1/4 of the Sc)", "energy_meV_per_magnetic_atom": 15.6}]}, "ground_state": {"method": "r²SCAN", "program": "dft", "energy_above_hull_meV_per_atom": 54}, "notes_on_the_results": {"notes": ["By their coarse meshes of k-points, the list's energies can be several meV off.", "This is the lowest state found from 22 collinear starts. The list's distances and energies, per magnetic atom, are from rougher runs with fewer k-points, on the structure relaxed from parallel spins. With the two compared states relaxed and with the full k-points, the best other state lies 14.4 meV per magnetic atom higher. The list leaves out further states, from +18.0 up. The atoms that count as magnetic here are half of the Sc."]}}